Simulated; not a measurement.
{"material": "amorphous Ni₆₁Au₂₂P₁₇", "nominal_atomic_percent": {"Au": 22.0, "Ni": 61.0, "P": 17.0}, "how_its_cells_were_made": "The learned potential PET-MAD-S 1.6 cooled 6 melts of about 100 atoms (starting temperature 1700 to 2000 K) at 19 to 22 K/ps, with its pressure corrected to DFT's, to 45% of their starting temperature, and then to 300 K in a few ps. VASP, in r²SCAN at one k-point, without spin, then relaxed each glass's atoms and volume at 0 K. So fast a quench leaves more disorder than a real glass has, and the composition may really crystallise or unmix.", "caution": "Some of these results are doubtful; see the notes after them.", "cell": "Number 5 of 6. One cell's values scatter about the glass's.", "atoms_in_the_cell": {"Au": 21, "Ni": 60, "P": 17}, "structure": {"method": "A learned potential's quench, relaxed in r²SCAN by VASP.", "cubic_cell_side_angstrom": 10.721, "positions_angstrom": {"Au": [[3.31, 2.91, 9.08], [4.0, 5.58, 9.68], [5.21, 3.79, 0.69], [6.32, 9.51, 0.46], [6.38, 6.52, 0.55], [7.23, 1.53, 0.31], [3.64, 3.49, 2.99], [9.35, 6.43, 4.15], [3.5, 2.63, 5.69], [4.62, 1.18, 1.76], [6.96, 5.71, 3.01], [5.54, 7.89, 9.01], [0.68, 0.22, 2.07], [2.36, 7.85, 9.79], [4.75, 9.36, 2.89], [2.22, 2.19, 0.86], [8.88, 8.62, 5.67], [3.88, 7.11, 1.5], [2.95, 9.81, 0.91], [5.25, 0.88, 4.64], [6.48, 2.98, 3.15]], "Ni": [[7.83, 1.1, 4.58], [2.64, 4.85, 1.1], [2.15, 1.18, 7.31], [8.95, 1.67, 2.38], [1.43, 9.57, 7.92], [8.76, 10.31, 9.67], [4.56, 4.3, 7.3], [7.53, 4.26, 10.38], [10.56, 7.0, 9.85], [8.95, 10.14, 1.33], [10.13, 1.44, 0.17], [9.82, 8.67, 8.11], [6.62, 0.29, 8.92], [2.95, 7.66, 5.31], [2.08, 0.44, 9.68], [0.31, 9.49, 10.53], [4.9, 1.4, 7.44], [3.58, 8.47, 7.57], [9.03, 1.92, 8.73], [2.19, 9.48, 3.65], [10.22, 4.34, 5.53], [1.2, 7.72, 1.5], [2.45, 1.23, 3.8], [7.89, 4.39, 4.99], [10.35, 5.74, 7.72], [6.85, 0.23, 2.55], [3.0, 5.94, 3.58], [5.99, 2.92, 9.03], [4.92, 6.61, 6.61], [0.92, 6.28, 5.52], [6.67, 9.44, 4.66], [6.34, 5.43, 8.66], [9.17, 5.91, 0.91], [8.21, 4.24, 7.65], [5.11, 7.12, 3.99], [8.96, 2.3, 6.33], [1.7, 3.97, 7.1], [0.67, 2.19, 5.57], [7.85, 6.97, 7.44], [10.18, 0.34, 4.38], [4.55, 0.73, 9.95], [2.48, 6.25, 7.65], [3.47, 10.23, 5.88], [7.96, 8.03, 2.32], [0.68, 5.51, 2.81], [10.41, 0.24, 6.87], [1.72, 4.15, 4.59], [7.99, 0.03, 6.82], [9.2, 4.15, 2.82], [9.85, 4.16, 9.64], [6.28, 2.91, 5.95], [0.64, 2.68, 3.08], [8.22, 7.87, 9.99], [1.48, 4.87, 9.51], [0.29, 3.74, 1.01], [0.79, 2.43, 9.04], [10.3, 8.73, 3.11], [0.7, 8.82, 5.53], [5.73, 9.77, 7.07], [5.1, 4.81, 4.78]], "P": [[0.78, 5.76, 0.62], [7.15, 1.88, 7.56], [4.91, 8.52, 5.57], [1.45, 0.14, 5.41], [9.54, 2.58, 4.28], [10.71, 0.31, 9.0], [9.73, 8.14, 0.97], [1.34, 7.48, 3.71], [8.57, 5.86, 9.22], [10.37, 3.46, 7.54], [3.63, 10.51, 8.22], [0.81, 7.56, 7.34], [6.54, 5.15, 6.48], [7.6, 9.09, 8.18], [3.15, 5.37, 5.77], [8.95, 3.25, 0.84], [8.47, 9.94, 3.49]]}}, "density": {"method": "The volume that VASP's r²SCAN gave after the learned potential's quench.", "known_error": "Against 31 measured amorphous metals it was 3% high on average, and its root-mean-square error in a change was 9%.", "g_per_cm3": 11.0}, "resistivity": {"method": "Calculated by the Kubo–Greenwood formula, in r²SCAN without spin, by our plane-wave PAW DFT code, at 500 eV on a shifted 3×3×3 mesh. The formula's delta function is broadened to a half-width of 0.1 eV at 1/e of its height. The conductivity is averaged over the axes. The structure is VASP's relaxed one, with no thermal motion, so the temperature enters only by the Fermi function. Spin–orbit coupling, localisation beyond the cell, and a real sample's impurities, voids and surfaces are left out.", "known_error": "It narrowly missed our bar on 93 measured amorphous metals with under 40% of Mn, Fe and Co. It was about 10% low on average, and the root-mean-square error of the logarithm was 26% (32% among films), against 53% for one constant. By a split made afterwards, the 71 that are based on transition metals give 21% against 28%, with 83% of clearly different pairs in the right order, where our bar is 85%. All ten that measure over 300 µΩ cm came out at 0.4 to 0.7 of that. Only one of the 93 held nitrogen, and none was a boride or phosphide of an early transition metal.", "at_300_k_microohm_cm": 118.0, "at_other_broadenings_microohm_cm": {"0.05 eV": 129.0, "0.2 eV": 124.0, "0.4 eV": 137.0}, "notes_on_the_results": {"cautions": ["Among the checked alloys that were calculated at 100 to 200 µΩ cm, one constant did as well as this method (22%), so a small difference from another such alloy may not be real."]}}, "density_of_states": {"method": "Our sums over the same levels, in r²SCAN without spin, by our plane-wave PAW DFT code, each broadened by exp(−x²/s²) with s = 0.15 eV, and counting both spins.", "known_error": "It wasn't checked against measurements. A measured Sommerfeld coefficient is larger than the bare one, by the electrons' coupling to vibrations and spins.", "at_the_fermi_level_per_ev_and_atom": 0.59}, "notes_on_the_results": {"caution": ["Some or all of this alloy's cells have partly unmixed, into domains about as wide as a cell. So the values can depend on the cell's size, and needn't be a uniform glass's."]}, "run_times": ["r²SCAN ground state and Kubo–Greenwood sums in our DFT code (98 atoms): 263 s on 16 vCPUs (AMD EPYC)."]}